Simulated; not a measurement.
{"series": "Ru_W in monolayer WS₂", "what_changes": "the biaxial strain", "about": "These values are gathered from the members' own records, and the series may have further members that aren't given here. A pair of members is compared in the methods that have both. The methods disagree on it if two put it in opposite orders, each by more than any stated margin, and it's otherwise too close to tell if one is within that margin. Signs are counted likewise. A percentage is null where the mean size is within the margin. Agreement between methods doesn't show that they're right.", "quantities": [{"quantity": "the neutral defect's formation energy, with every element from its own phase, in eV", "methods_and_checks": ["Plane-wave DFT, of single defects or pairs in free-standing monolayers, in cells of 72 to 252 sites at Γ, with no spin–orbit coupling. Each charge's lowest shape and spin was searched for, and charged cells are corrected to a lone defect. HSE06, r²SCAN+rVV10 and rev-vdW-DF2 are relaxed on their own lattices. The screened hybrid, whose exact exchange follows the sheet's screening, is a single point on HSE06's structure. X_Y is X on a site of Y, v a vacancy, ad an adatom and i an interstitial. The levels missed their lab check, by about 15% of the gap against 12 that were measured on substrates, and ordered those no better than chance. HSE06's type of doping was right in 24 of 26 cases. No formation energy was checked against a measurement."], "members": [{"member": "-2%", "note": "Its reservoir is a metal that HSE06 suits poorly.", "HSE06": 2.83, "r²SCAN+rVV10": 2.97, "rev-vdW-DF2": 2.89}, {"member": "0%", "note": "Its reservoir is a metal that HSE06 suits poorly.", "HSE06": 2.75, "r²SCAN+rVV10": 2.91, "rev-vdW-DF2": 2.85}, {"member": "+2%", "note": "Its reservoir is a metal that HSE06 suits poorly.", "HSE06": 2.63, "r²SCAN+rVV10": 2.79, "rev-vdW-DF2": 2.75}, {"member": "+4%", "note": "Its reservoir is a metal that HSE06 suits poorly.", "HSE06": 2.47, "r²SCAN+rVV10": 2.62, "rev-vdW-DF2": 2.6}], "agreement": {"margin": 0.1, "all methods": {"on_each_member's_sign": {"agree": 4, "disagree": 0}, "on_each_pair's_order": {"agree": 4, "disagree": 0, "too_close_to_tell": 2}}, "r²SCAN+rVV10 against HSE06": {"on_each_member's_sign": {"agree": 4, "disagree": 0}, "on_each_pair's_order": {"agree": 5, "disagree": 0, "too_close_to_tell": 1}, "mean_difference": 0.153, "mean_absolute_difference_as_percent_of_the_mean_size": 5.7, "mean_absolute_difference_in_changes_between_members_as_percent_of_their_mean_size": 5.8}, "rev-vdW-DF2 against HSE06": {"on_each_member's_sign": {"agree": 4, "disagree": 0}, "on_each_pair's_order": {"agree": 4, "disagree": 0, "too_close_to_tell": 2}, "mean_difference": 0.103, "mean_absolute_difference_as_percent_of_the_mean_size": 3.8, "mean_absolute_difference_in_changes_between_members_as_percent_of_their_mean_size": 19.2}}}, {"quantity": "the (+1/0) level, in eV above the middle of each method's own gap", "methods_and_checks": ["Plane-wave DFT, of single defects or pairs in free-standing monolayers, in cells of 72 to 252 sites at Γ, with no spin–orbit coupling. Each charge's lowest shape and spin was searched for, and charged cells are corrected to a lone defect. HSE06, r²SCAN+rVV10 and rev-vdW-DF2 are relaxed on their own lattices. The screened hybrid, whose exact exchange follows the sheet's screening, is a single point on HSE06's structure. X_Y is X on a site of Y, v a vacancy, ad an adatom and i an interstitial. The levels missed their lab check, by about 15% of the gap against 12 that were measured on substrates, and ordered those no better than chance. HSE06's type of doping was right in 24 of 26 cases. No formation energy was checked against a measurement."], "members": [{"member": "-2%", "note": "HSE06's gap is 2.55 eV.", "HSE06": -0.4, "screened hybrid": -0.33, "r²SCAN+rVV10": -0.31, "rev-vdW-DF2": -0.32}, {"member": "0%", "note": "HSE06's gap is 2.36 eV.", "HSE06": -0.36, "screened hybrid": -0.29, "r²SCAN+rVV10": -0.28, "rev-vdW-DF2": -0.34}, {"member": "+2%", "note": "HSE06's gap is 1.87 eV.", "HSE06": -0.34, "screened hybrid": -0.27, "r²SCAN+rVV10": -0.29, "rev-vdW-DF2": -0.32}, {"member": "+4%", "note": "HSE06's gap is 1.38 eV.", "HSE06": -0.35, "screened hybrid": -0.29, "r²SCAN+rVV10": -0.31, "rev-vdW-DF2": -0.35}], "agreement": {"margin": 0.1, "all methods": {"on_each_member's_sign": {"agree": 4, "disagree": 0}, "on_each_pair's_order": {"agree": 0, "disagree": 0, "too_close_to_tell": 6}}, "screened hybrid against HSE06": {"on_each_member's_sign": {"agree": 4, "disagree": 0}, "on_each_pair's_order": {"agree": 0, "disagree": 0, "too_close_to_tell": 6}, "mean_difference": 0.0675, "mean_absolute_difference_as_percent_of_the_mean_size": 18.6, "mean_absolute_difference_in_changes_between_members_as_percent_of_their_mean_size": null}, "r²SCAN+rVV10 against HSE06": {"on_each_member's_sign": {"agree": 4, "disagree": 0}, "on_each_pair's_order": {"agree": 0, "disagree": 0, "too_close_to_tell": 6}, "mean_difference": 0.065, "mean_absolute_difference_as_percent_of_the_mean_size": 17.9, "mean_absolute_difference_in_changes_between_members_as_percent_of_their_mean_size": null}, "rev-vdW-DF2 against HSE06": {"on_each_member's_sign": {"agree": 4, "disagree": 0}, "on_each_pair's_order": {"agree": 0, "disagree": 0, "too_close_to_tell": 6}, "mean_difference": 0.03, "mean_absolute_difference_as_percent_of_the_mean_size": 8.3, "mean_absolute_difference_in_changes_between_members_as_percent_of_their_mean_size": null}}}, {"quantity": "the (0/-1) level, in eV above the middle of each method's own gap", "methods_and_checks": ["Plane-wave DFT, of single defects or pairs in free-standing monolayers, in cells of 72 to 252 sites at Γ, with no spin–orbit coupling. Each charge's lowest shape and spin was searched for, and charged cells are corrected to a lone defect. HSE06, r²SCAN+rVV10 and rev-vdW-DF2 are relaxed on their own lattices. The screened hybrid, whose exact exchange follows the sheet's screening, is a single point on HSE06's structure. X_Y is X on a site of Y, v a vacancy, ad an adatom and i an interstitial. The levels missed their lab check, by about 15% of the gap against 12 that were measured on substrates, and ordered those no better than chance. HSE06's type of doping was right in 24 of 26 cases. No formation energy was checked against a measurement."], "members": [{"member": "-2%", "note": "HSE06's gap is 2.55 eV.", "HSE06": 1.0, "screened hybrid": 1.0, "r²SCAN+rVV10": 0.97, "rev-vdW-DF2": 0.98}, {"member": "0%", "note": "HSE06's gap is 2.36 eV.", "HSE06": 0.99, "screened hybrid": 1.0, "r²SCAN+rVV10": 0.96, "rev-vdW-DF2": 0.95}, {"member": "+2%", "note": "HSE06's gap is 1.87 eV.", "HSE06": 0.91, "screened hybrid": 0.91, "r²SCAN+rVV10": 0.83, "rev-vdW-DF2": 0.87}, {"member": "+4%", "note": "HSE06's gap is 1.38 eV. The defect overlaps its images, so this value depends on the cell's size. In r²SCAN+rVV10 it moves by +0.12 eV from Γ to the zone's boundary.", "HSE06": 0.76, "screened hybrid": 0.76, "r²SCAN+rVV10": 0.67, "rev-vdW-DF2": 0.72}], "agreement": {"margin": 0.1, "all methods": {"on_each_member's_sign": {"agree": 4, "disagree": 0}, "on_each_pair's_order": {"agree": 3, "disagree": 0, "too_close_to_tell": 3}}, "screened hybrid against HSE06": {"on_each_member's_sign": {"agree": 4, "disagree": 0}, "on_each_pair's_order": {"agree": 3, "disagree": 0, "too_close_to_tell": 3}, "mean_difference": 0.0025, "mean_absolute_difference_as_percent_of_the_mean_size": 0.3, "mean_absolute_difference_in_changes_between_members_as_percent_of_their_mean_size": 3.8}, "r²SCAN+rVV10 against HSE06": {"on_each_member's_sign": {"agree": 4, "disagree": 0}, "on_each_pair's_order": {"agree": 3, "disagree": 0, "too_close_to_tell": 3}, "mean_difference": -0.0575, "mean_absolute_difference_as_percent_of_the_mean_size": 6.3, "mean_absolute_difference_in_changes_between_members_as_percent_of_their_mean_size": 28.7}, "rev-vdW-DF2 against HSE06": {"on_each_member's_sign": {"agree": 4, "disagree": 0}, "on_each_pair's_order": {"agree": 3, "disagree": 0, "too_close_to_tell": 3}, "mean_difference": -0.035, "mean_absolute_difference_as_percent_of_the_mean_size": 3.8, "mean_absolute_difference_in_changes_between_members_as_percent_of_their_mean_size": 7.5}}}]}